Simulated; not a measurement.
{"film": "amorphous In–Ga–Sn oxide (In:Ga:Sn = 4:1:1)", "defect": "one added H", "series": "Added H atoms in amorphous In–Ga–Sn oxide (In:Ga:Sn = 4:1:1), from site to site", "method": "Plane-wave PAW DFT in our DFT code, at the one k-point (¼, ¼, ¼) and at the film's own fixed lattice. r²SCAN found the structures, with the middle of a smooth cutoff at 330 eV in the searches and then at 540 eV. HSE06, DD-PBE0 and HISS are single points at those structures, at 510 eV. DD-PBE0 has 1/ε∞ = 0.254 of exact exchange, by the film's calculated ε∞, and HISS is a double range-separated hybrid. An even number of electrons was relaxed without spin, and then tested for a lower magnetic state in r²SCAN, but in the hybrids only at saddles with a narrow gap. \"HSE06, relaxed\" is no single point, but has each structure converged again in HSE06. At each charge DFT relaxed starting structures about the site, and for a full shell that stayed there a learned potential proposed more. The lowest form at the site was taken, which needn't be the lowest in the cell. Where hops were searched, it then settled, step by step, into any lower minimum that it reaches with its electrons kept, either over less than 0.2 eV or, if that minimum is no hop away, by a way no higher than its lowest hop. Values are for the settled form unless they say otherwise. H was searched throughout one sphere, of radius 3.5 Å about an O, so its forms lie at different places. At +1 it's a hydroxyl. At −1 it was searched as H⁻ on metal, and separately as a hydroxyl beside two electrons that metals trap within 4.2 Å of the H, and a level takes the lower of those in each method unless it says otherwise. That second search mostly began by drawing two metals together as the O between them made way, or by making room for a lone pair on any Sn, Sb or Ge. It had no learned potential, hops or settling, so how fast its form arises is unknown, and charge 0 wasn't started from it. A hop moves an O or H by over 1.5 Å to another site, or changes what an H is bonded to. It keeps any trapped electrons at every minimum and saddle on its way, and in r²SCAN has a barrier back of at least 0.15 eV. Its barrier is r²SCAN's highest saddle over the start, with no zero-point energy or correction for images. Where it has several, those within 0.1 eV of that one were tested too, and some lower ones, as where its prefactor is large. Its rate adds the waiting time over any of them that lengthens the wait by a quarter or more in some method. An untested one may still be the slowest. A rate is along that one way, and counts no time in any minimum but the start. A hop's end may fall further. A single hop may be undone, so these aren't the activation energies of diffusion. Climbing-image nudged elastic bands (NEBs) ran towards the likeliest neighbouring minima. A saddle was sought at each hump, and any that converged was relaxed down both sides, until saddles, or NEBs with no hump, joined the two ends, or a few rounds had run. The lowest hops found are given, with each sort of end in turn. Rates are from harmonic transition-state theory with quantum modes and no thermal expansion, times Skodje and Truhlar's tunnelling factor for a parabolic barrier. A prefactor is one saddle's rate divided by exp(−barrier/kT), so it includes the zero-point energy, which the barrier leaves out. Every method's rate has r²SCAN's prefactor, in which any other mode within 15 cm⁻¹ of zero counts as 15. The modes are the whole cell's, at the lower cutoff. Structures and charges are r²SCAN's. A metal counts as bonded to O and to H within 2.65 and 2.45 Å for In, 2.35 and 2.2 Å for Ga and 2.6 and 2.35 Å for Sn. A bond to O is broken or made if it passes that by 0.15 Å on both sides. Coordinates are in Å from the O, the vacant site, the H or the middle of two H.", "film's_making": "The film is modelled by 6 cubic and periodic cells of 155 atoms, with no surface and no hydrogen of their own. They're fully oxidised (In at +3, Ga at +3, Sn at +4), so no cation dopes them, and they have no carriers. A learned potential cooled each from a melt, at 30 K/ps from 1,900 to 700 K, at no pressure. Its cations began mixed at random, and cells so small can't show whether they would separate. r²SCAN relaxed the cells to zero pressure, though a cube keeps a shear stress, mostly of 1 to 2 GPa, and aged them: it put a vacancy (neutral, and +2) or a proton at each O, or a hydride beside each metal atom, relaxed, undid that and relaxed again, and kept forms that were over 0.04 eV lower with no O–O or metal–metal bond. A wider search can still find lower ones. A sputtered or ALD film isn't made so, and its structure may differ.", "known_errors": "A random sample of defects was repeated, across some tens of amorphous oxides of In or Sn with various other cations. At the same structures, 55 r²SCAN barriers differed in VASP by 0.04 eV (root mean square; 5% of their mean). Against the RPA at the same structures, 227 barriers differed by 14% of their mean in r²SCAN, 8% in HSE06, 7% in DD-PBE0 and 18% in HISS (root mean squares). On average r²SCAN's were 7% lower, and HISS's 7% higher. The following tests are of the same methods in amorphous In–Ga–Zn oxides, and not in this film. At 34 sites r²SCAN's search was repeated with twice the effort and another seed. Of their 50 lowest barriers, 37 stayed within 0.05 eV. The rest moved by a median of 24%, and three several-fold, mostly as the defect began in another form. At the full cutoff and with opposite finite differences, 12 hops' r²SCAN prefactors moved by 0.08 of a decade (root mean square; 20%), but the harmonic approximation itself wasn't tested. Converged again in cells eight times as large, in r²SCAN at the lower cutoff, 61 barriers moved by 0.10 eV (root mean square; 12% of their mean), and most where the defect rearranges the film widely. Nine more had saddles whose filled level lay over r²SCAN's conduction edge or within 0.3 eV of it, and at least four of those ionised. Even with their electrons kept at the defect, the nine fell by 25% on average (17% in HSE06 at those structures), and two by over 75%. ", "lab_check": "Nothing that this method gives for defects in this film has been checked against measurements. Against six measured amorphous oxides with Sn or Mg, HSE06's gaps were on average 31% too narrow, and HISS's and DD-PBE0's 12 and 15% off (root mean squares). What follows is of the same method in oxides of In, Ga and Zn alone. We found no measurement of single hops in a film, or of H⁻'s, so only H⁺'s long-range diffusion was tested. For H⁺ in crystalline In₂O₃, HSE06's diffusivity at 450 °C was 6 times the measured one, within our bar of 30 times, but its activation energy was 44% (0.21 eV) too high, which misses our bar of 25%. In amorphous InGaZnO₄, HSE06's diffusivity (a geometric mean of eight cells) was off from four measured ones by a factor of 12 (from the logarithms' root mean square), within the bar of 30, being about 12 times too low at 100 °C and 19 times too high at 400. Its activation energy was 54% (0.44 eV) over the slope through those four, which misses the bar of 25%, and the other methods' were 46 to 68% over. The search was widened after the first comparison, in which HSE06 had a factor of 14 and 61%. The four are from one study, by way of a later paper's figure, of films rich in H whose ratio we took to be 1:1:1, and don't lie on one line: deuterium's slope up to 200 °C is 0.89 eV, and H's from 300 °C is 1.29. In crystalline ZnO, where we set no bar as measured slopes disagree, HSE06's diffusivity at 300 °C was about 85 times two measured ones, which traps may lower. Models of films' anneals and transistors' drift that were built on like calculations have missed their tests against measurements.", "cell": {"atoms": "In40 Ga10 Sn10 O95", "side_Å": 12.66, "film's_density_g/cm³": 6.61}, "site": "cell 5, site 76, an O that was chosen at random, apart from its cell's others", "charges": [{"charge": "+1", "start": {"hydrogen_is": "a hydroxyl", "hydrogen": [{"nearest_O_Å": 0.976, "next_O_Å": 1.79, "between_those_O_Å": 2.69, "nearest_O's_metals": "Ga at 2.07 Å (5 O), In at 2.19 Å (5 O), In at 2.29 Å (6 O)", "Bader_charge_e": 0.6}]}, "search": "17 relaxations at neighbouring places, 44 NEBs and 49 saddles", "hops": [{"hop": "the proton moves to another O", "saddles_on_the_way": 2, "H_moves_Å": [1.82], "film's_change": {"furthest_move": "In by 0.84 Å", "move_over_0.5_Å": "1 In and 2 O", "bonds_broken": "3 In–O", "bonds_made": "2 In–O"}, "saddle": {"its_unstable_mode_moves_most": "H", "hydrogen": [{"nearest_O_Å": 1.203, "next_O_Å": 1.24, "between_those_O_Å": 2.37, "nearest_O's_metals": "Ga at 1.98 Å (5 O), In at 2.12 Å (5 O), In at 2.23 Å (6 O)", "Bader_charge_e": 0.6}], "atoms_within_3.5_Å_of_the_moving_H_xyz": "H 0.00 0.00 0.00; O 0.47 0.53 0.97; O -0.88 -0.16 -0.86; In -1.75 0.58 1.20; Ga 0.75 2.30 0.15; O 1.66 1.34 -1.22; In 0.33 0.24 -2.55; Ga 2.83 -0.08 -0.84; O -1.16 2.65 0.64; In 1.12 -0.41 2.76; O 1.80 -1.21 -2.09; O 2.71 -1.05 0.84; In -2.05 -2.02 -1.10; O -2.71 -1.38 0.91; O -0.96 0.00 3.05; O 0.61 -3.37 0.67", "imaginary_wavenumber_cm⁻¹": 954}, "end": {"hydrogen_is": "a hydroxyl", "hydrogen": [{"nearest_O_Å": 0.982, "next_O_Å": 1.9, "between_those_O_Å": 2.64, "nearest_O's_metals": "In at 2.19 Å (5 O), In at 2.24 Å (6 O), In at 2.38 Å (6 O)", "Bader_charge_e": 0.59}]}, "end_over_the_start_eV": {"r²SCAN": 0.6, "HSE06": 0.7, "DD-PBE0": 0.7, "HISS": 0.87, "HSE06, relaxed": 0.7}, "barrier_eV": {"r²SCAN": 0.8, "HSE06": 0.92, "DD-PBE0": 0.93, "HISS": 1.15, "HSE06, relaxed": 0.92}, "barrier's_range_across_methods": {"eV": 0.35, "percent_of_their_mean": 37}, "repeats": [{"method": "Exact exchange with RPA correlation in our DFT code, on r²SCAN's orbitals, with a screening cutoff of 200 eV and at the same k-point and structures. The program warns of so coarse a mesh, but in one InGaZnO₄ cell a 2×2×2 one moved a level and two barriers by under 0.01 eV (about 1% of a barrier).", "barrier_eV": 0.98}], "zero-point_change_eV": -0.17, "rates": {"100 °C": {"prefactor_THz": 7600.0, "log10_of_the_rate_per_second": {"r²SCAN": 5.0, "HSE06": 3.5, "DD-PBE0": 3.3, "HISS": 0.3, "HSE06, relaxed": 3.5}, "range_in_decades": 4.8, "H's_rate_over_D's": 3.1}, "250 °C": {"prefactor_THz": 2200.0, "log10_of_the_rate_per_second": {"r²SCAN": 7.6, "HSE06": 6.5, "DD-PBE0": 6.4, "HISS": 4.2, "HSE06, relaxed": 6.5}, "range_in_decades": 3.4, "H's_rate_over_D's": 2.4}, "400 °C": {"prefactor_THz": 1200.0, "log10_of_the_rate_per_second": {"r²SCAN": 9.1, "HSE06": 8.2, "DD-PBE0": 8.1, "HISS": 6.4, "HSE06, relaxed": 8.2}, "range_in_decades": 2.6, "H's_rate_over_D's": 2.1}}, "notes": ["Its prefactor is unusually large, as the modes are much softer at the saddle. The harmonic rate may be too high, or another of its saddles may limit it."]}, {"hop": "the proton moves to another O", "saddles_on_the_way": 3, "H_moves_Å": [3.08], "film's_change": {"furthest_move": "In by 0.94 Å", "move_over_0.5_Å": "1 In and 2 O", "bonds_broken": "2 In–O", "bonds_made": "2 In–O"}, "saddle": {"its_unstable_mode_moves_most": "H", "hydrogen": [{"nearest_O_Å": 1.07, "next_O_Å": 1.48, "between_those_O_Å": 2.42, "nearest_O's_metals": "Ga at 1.87 Å (4 O), In at 2.17 Å (6 O), In at 2.32 Å (5 O)", "Bader_charge_e": 0.64}], "atoms_within_3.5_Å_of_the_moving_H_xyz": "H 0.00 0.00 0.00; O 0.56 -0.75 0.51; O -1.33 0.28 -0.57; In -1.63 -1.49 0.38; Ga 1.35 -0.66 2.21; In 2.03 -1.59 -0.84; O 0.09 -2.06 -1.78; O 2.16 1.67 -0.07; O 1.61 -0.12 -2.55; Ga -1.81 1.29 -2.08; O -0.12 2.91 1.27; O -0.67 2.71 -1.62; In 1.57 2.06 -2.10; O 0.69 0.69 3.24", "imaginary_wavenumber_cm⁻¹": 221}, "end": {"hydrogen_is": "a hydroxyl", "hydrogen": [{"nearest_O_Å": 0.982, "next_O_Å": 2.07, "between_those_O_Å": 2.84, "nearest_O's_metals": "Ga at 1.93 Å (4 O), In at 2.25 Å (5 O), In at 2.38 Å (6 O)", "Bader_charge_e": 0.63}]}, "end_over_the_start_eV": {"r²SCAN": 0.43, "HSE06": 0.58, "DD-PBE0": 0.58, "HISS": 0.75}, "barrier_eV": {"r²SCAN": 0.97, "HSE06": 1.09, "DD-PBE0": 1.1, "HISS": 1.32}, "barrier's_range_across_methods": {"eV": 0.35, "percent_of_their_mean": 31}, "zero-point_change_eV": -0.12, "rates": {"100 °C": {"prefactor_THz": 91.0, "log10_of_the_rate_per_second": {"r²SCAN": 0.8, "HSE06": -0.8, "DD-PBE0": -1.0, "HISS": -3.9}, "range_in_decades": 4.8, "H's_rate_over_D's": 2.1}, "250 °C": {"prefactor_THz": 39.0, "log10_of_the_rate_per_second": {"r²SCAN": 4.2, "HSE06": 3.1, "DD-PBE0": 3.0, "HISS": 0.8}, "range_in_decades": 3.4, "H's_rate_over_D's": 1.7}, "400 °C": {"prefactor_THz": 25.0, "log10_of_the_rate_per_second": {"r²SCAN": 6.1, "HSE06": 5.2, "DD-PBE0": 5.1, "HISS": 3.5}, "range_in_decades": 2.6, "H's_rate_over_D's": 1.5}}, "notes": ["At the saddle, a run in relaxed HSE06 failed.", "At the end, relaxing in HSE06 led to another structure, with a move of 0.9 Å, so that has no value."]}, {"hop": "the proton moves to another O", "saddles_on_the_way": 4, "H_moves_Å": [2.93], "film's_change": {"furthest_move": "In by 0.96 Å", "move_over_0.5_Å": "2 In, 5 O and 1 Ga", "bonds_broken": "4 In–O and 1 Ga–O", "bonds_made": "5 In–O and 1 Ga–O"}, "saddle": {"its_unstable_mode_moves_most": "H", "hydrogen": [{"nearest_O_Å": 1.23, "next_O_Å": 1.25, "between_those_O_Å": 2.36, "nearest_O's_metals": "Ga at 1.91 Å (5 O), In at 2.19 Å (5 O), In at 2.34 Å (6 O)", "Bader_charge_e": 0.6}], "atoms_within_3.5_Å_of_the_moving_H_xyz": "H 0.00 0.00 0.00; O 0.24 1.17 -0.28; O -0.59 -1.03 -0.37; Ga -1.13 0.61 -1.49; Ga 0.60 -1.74 -1.93; O 1.49 -1.72 1.60; In -0.45 -2.43 1.29; In 2.46 1.04 -1.02; O -0.33 -0.32 -2.86; O 2.34 -1.13 -1.52; In -0.35 2.86 0.98; O -2.90 0.67 -0.88; O 0.83 2.00 2.35; O 0.88 -3.10 -0.55; O 3.11 0.73 1.02", "imaginary_wavenumber_cm⁻¹": 1183}, "end": {"hydrogen_is": "a hydroxyl", "hydrogen": [{"nearest_O_Å": 0.974, "next_O_Å": 2.2, "between_those_O_Å": 2.66, "nearest_O's_metals": "Ga at 1.91 Å (5 O), In at 2.38 Å (5 O), In at 2.42 Å (6 O)", "Bader_charge_e": 0.61}]}, "end_over_the_start_eV": {"r²SCAN": 0.14, "HSE06": 0.3, "DD-PBE0": 0.3, "HISS": 0.46, "HSE06, relaxed": 0.3}, "barrier_eV": {"r²SCAN": 1.0, "HSE06": 1.16, "DD-PBE0": 1.17, "HISS": 1.39, "HSE06, relaxed": 1.16}, "barrier's_range_across_methods": {"eV": 0.39, "percent_of_their_mean": 33}, "zero-point_change_eV": -0.17, "rates": {"100 °C": {"prefactor_THz": 2700.0, "log10_of_the_rate_per_second": {"r²SCAN": 1.9, "HSE06": -0.2, "DD-PBE0": -0.3, "HISS": -3.3, "HSE06, relaxed": -0.3}, "range_in_decades": 5.2, "H's_rate_over_D's": 6.1}, "250 °C": {"prefactor_THz": 450.0, "log10_of_the_rate_per_second": {"r²SCAN": 5.0, "HSE06": 3.5, "DD-PBE0": 3.4, "HISS": 1.3, "HSE06, relaxed": 3.4}, "range_in_decades": 3.7, "H's_rate_over_D's": 3.2}, "400 °C": {"prefactor_THz": 200.0, "log10_of_the_rate_per_second": {"r²SCAN": 6.8, "HSE06": 5.6, "DD-PBE0": 5.6, "HISS": 3.9, "HSE06, relaxed": 5.6}, "range_in_decades": 2.9, "H's_rate_over_D's": 2.5}}}]}, {"charge": "−1", "start": {"hydrogen_is": "H on metal", "hydrogen": [{"nearest_O_Å": 2.573, "its_metals": "In at 1.82 Å (5 O), In at 2.17 Å (5 O)", "Bader_charge_e": -0.44}]}, "search": "22 relaxations at neighbouring places, 15 NEBs and 17 saddles", "ionising": "It can give electrons to the conduction band, as it becomes a hydroxyl. In r²SCAN the lowest such way found has its top 0.68 eV over the start. That is only an upper bound, and has no rate, since the band lies well over its true edge at this k-point. That way is lower than any hop that was found at this charge, so in r²SCAN it would probably ionise first.", "hops": [{"hop": "H moves among the metals", "saddles_on_the_way": 1, "H_moves_Å": [3.91], "film's_change": {"furthest_move": "O by 1.32 Å", "move_over_0.5_Å": "3 O and 1 In", "bonds_broken": "2 In–O and 1 Ga–O", "bonds_made": "4 In–O"}, "saddle": {"its_unstable_mode_moves_most": "H", "hydrogen": [{"nearest_O_Å": 2.124, "its_metals": "Ga at 1.69 Å (4 O), In at 1.87 Å (5 O)", "Bader_charge_e": -0.48}], "atoms_within_3.5_Å_of_the_moving_H_xyz": "H 0.00 0.00 0.00; Ga -1.40 0.95 0.02; In 1.16 -1.36 -0.54; O 0.07 1.98 0.77; O -0.82 -2.21 -0.24; O 0.76 -0.10 -2.26; O -1.76 -0.06 1.62; O 1.54 -1.29 1.53; In 0.55 0.41 2.44; O -2.07 -0.02 -1.54; In 1.60 2.00 -0.81; O 2.73 0.25 -0.28; Ga -1.78 -1.80 1.20; Sn -0.99 -0.58 -3.18; O -2.56 2.32 -0.40", "imaginary_wavenumber_cm⁻¹": 70}, "end": {"hydrogen_is": "H on metal", "hydrogen": [{"nearest_O_Å": 2.374, "its_metals": "Ga at 1.72 Å (4 O), In at 1.95 Å (6 O)", "Bader_charge_e": -0.45}]}, "end_over_the_start_eV": {"r²SCAN": 1.12, "HSE06": 1.25, "DD-PBE0": 1.25, "HISS": 1.42}, "barrier_eV": {"r²SCAN": 1.43, "HSE06": 1.53, "DD-PBE0": 1.54, "HISS": 1.74, "HSE06, relaxed": 1.54}, "barrier's_range_across_methods": {"eV": 0.31, "percent_of_their_mean": 20}, "repeats": [{"method": "Exact exchange with RPA correlation in our DFT code, on r²SCAN's orbitals, with a screening cutoff of 200 eV and at the same k-point and structures. The program warns of so coarse a mesh, but in one InGaZnO₄ cell a 2×2×2 one moved a level and two barriers by under 0.01 eV (about 1% of a barrier).", "barrier_eV": 1.56}], "zero-point_change_eV": -0.01, "rates": {"100 °C": {"prefactor_THz": 12.0, "log10_of_the_rate_per_second": {"r²SCAN": -6.3, "HSE06": -7.7, "DD-PBE0": -7.8, "HISS": -10.5, "HSE06, relaxed": -7.7}, "range_in_decades": 4.2, "H's_rate_over_D's": 0.8}, "250 °C": {"prefactor_THz": 13.0, "log10_of_the_rate_per_second": {"r²SCAN": -0.7, "HSE06": -1.7, "DD-PBE0": -1.8, "HISS": -3.7, "HSE06, relaxed": -1.7}, "range_in_decades": 3.0, "H's_rate_over_D's": 0.8}, "400 °C": {"prefactor_THz": 14.0, "log10_of_the_rate_per_second": {"r²SCAN": 2.4, "HSE06": 1.7, "DD-PBE0": 1.6, "HISS": 0.1, "HSE06, relaxed": 1.6}, "range_in_decades": 2.3, "H's_rate_over_D's": 0.9}}, "notes": ["At the end, relaxing in HSE06 led to another structure, with a move of 0.5 Å, so that has no value."]}]}], "note_on_the_runs": "A run of rough relaxations has up to four, with the time of all and the steps of the longest.", "run_times": ["rough r²SCAN relaxations of a search, in our DFT code, 11 runs (156 atoms): 322 to 1,227 s each on 4 vCPUs (AMD EPYC, Intel Xeon).", "rough r²SCAN bands, with their saddles and descents, in our DFT code, 59 runs (156 atoms): 182 to 7,289 s each on 4 vCPUs (AMD EPYC, Intel Xeon).", "r²SCAN saddle search and single point, in our DFT code, 5 runs (156 atoms): 403 to 645 s each on 8 vCPUs (Intel Xeon).", "single points in HSE06, DD-PBE0, HISS, with the search for lower states, in our DFT code, 8 runs (156 atoms): 39 to 74 s each on one H100.", "HSE06 saddle search and single point, in our DFT code, 3 runs (156 atoms): 30 to 44 s each on one H100.", "r²SCAN relaxation and single point, in our DFT code, 4 runs (156 atoms): 233 to 616 s each on 8 vCPUs (Intel Xeon).", "HSE06 relaxation and single point, in our DFT code, 4 runs (156 atoms): 26 to 33 s each on one H100.", "the whole cell's rough r²SCAN force constants, by finite differences, in our DFT code, 6 runs (156 atoms): 167 to 245 s each on one H100.", "single point with r²SCAN, then the RPA, in our DFT code, 4 runs (156 atoms): 78 to 88 s each on one H100."]}